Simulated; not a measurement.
{"formula": "Bi24V2O41", "space_group": "P222", "property": "band gap", "method": {"name": "HSE06, without phonons or spin–orbit coupling, but for the values that name the coupling", "program": "dft", "known_error": "In our tests on 25 oxides of early transition metals to which it gave 2 to 4 eV, HSE06 missed the measured gap, mostly an edge of absorption, by 0.4 eV on average, and was usually too wide."}, "notes": ["Whether the gap is direct is left open, since the calculated cell is nearly 2 copies of a smaller one, whose bands it folds together.", "The change that spin–orbit coupling makes to the gap is from HSE06 made self-consistent with it.", "HSE06's band edges weren't searched for again with the coupling, so its gap with that may really be narrower."], "caution": "The crystal's structure or ground state is in some doubt; see the notes after the results.", "values": {"band_gap_eV": 2.8, "gap_type": null, "least_direct_gap_eV": null, "band_gap_with_spin_orbit_eV": 2.48}, "structure": {"cell": {"a": 10.271, "b": 10.265, "c": 10.322}, "sites": [["Bi", "4u", 0.0288, 0.3191, 0.8233], ["Bi", "4u", 0.1763, 0.0274, 0.6769], ["Bi", "4u", 0.1788, 0.3234, 0.4719], ["Bi", "4u", 0.3217, 0.4812, 0.1696], ["Bi", "4u", 0.3359, 0.1663, 0.9817], ["Bi", "4u", 0.4745, 0.1791, 0.3214], ["V", "1a", 0, 0, 0], ["V", "1h", 0.5, 0.5, 0.5], ["O", "1b", 0.5, 0, 0], ["O", "4u", 0.0079, 0.2563, 0.3662], ["O", "4u", 0.0951, 0.0959, 0.0983], ["O", "4u", 0.1333, 0.4917, 0.7586], ["O", "4u", 0.2032, 0.2, 0.796], ["O", "4u", 0.2443, 0.1344, 0.5073], ["O", "4u", 0.2632, 0.3692, 0.0038], ["O", "4u", 0.2993, 0.2998, 0.2986], ["O", "4u", 0.3655, 0.0082, 0.2609], ["O", "4u", 0.4033, 0.402, 0.5946], ["O", "4u", 0.4962, 0.2479, 0.8679]], "relaxed_in": "r²SCAN", "starting_structure": "a calculated one from the Materials Project"}, "ground_state": {"method": "r²SCAN", "program": "dft", "energy_above_hull_meV_per_atom": 0, "band_gap_eV": 2.15, "band_gap_with_spin_orbit_eV": 1.86, "magnetic_order": "none"}, "notes_on_the_results": {"notes": ["The remaining notes are on the crystal's structure and ground state.", "The ground state's band edges weren't searched for again with spin–orbit coupling, so its gap with that may be too wide."]}, "run_times": {"this_property": ["HSE06 single point with band energies, 2 runs (67 atoms, 4 k-points): 61 s (bands at 5 k-points) and 75 s (bands at 3 k-points) on 32 vCPUs.", "HSE06+SOC single point with band energies (67 atoms, 4 k-points, bands at 3 k-points): 16 min on 32 vCPUs (AMD EPYC).", "Together these used 10 vCPU-hours."]}}